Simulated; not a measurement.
{"formula": "Sc6C2AsS3", "space_group": "C2/m", "property": "orbital make-up of the electronic states", "method": {"name": "r²SCAN, with Löwdin's projections of the states", "program": "our DFT code", "known_error": "In our tests on 61 crystals, our DFT code and VASP agreed within 0.05 eV on a centre and 1 point on a share nine times in ten, but another choice of orbitals often changes a share by 10 to 60% of itself, and typically moves a centre by 0.1 eV, or by 0.3 for an early metal's d and 0.7 for a metal's p."}, "notes": ["Our DFT code projects the states on free atoms' orbitals, made orthogonal by Löwdin's method, and our own script averages over energy, so counts and shares are approximate.", "A shell's centre is the mean energy of the middle 80% of its filled states, over all its element's atoms, and its marks are the means around their 10% and 90% points. Its count includes its share of the bonds, so a formally empty shell has one too.", "Energies are from the Fermi level, and states are counted down to −17 eV. A shell may have gaps between its marks, so its centre is a mean and needn't be a level. Weight in a distant band can pull a mark far out, and the centre too.", "Densities of states are of both spins, and are converged to about 5%, except beside narrow peaks and in dips. Those at the Fermi level are averaged over about 0.1 eV, so beside a steep edge they take in its tail.", "The rest of the states lies in shells that aren't named, such as most elements' outer s, or in no orbital, as between the atoms. Most metals' empty p shells aren't projected on, so their neighbours' counts and shares take in part of that weight.", "The d shell of Sc is wide enough to take in part of the neighbours' states, so its weight in the filled states and at the Fermi level can be too high."], "values": {"filled_shells": {"Sc 3d": {"electrons_per_atom": 1.8, "centre_eV": null, "lower_mark_eV": null, "upper_mark_eV": -1.2}, "C 2p": {"electrons_per_atom": 3.5, "centre_eV": -2.3, "lower_mark_eV": -3.6, "upper_mark_eV": -1.7}, "As 4s": {"electrons_per_atom": 1.5, "centre_eV": -11.45, "lower_mark_eV": -11.8, "upper_mark_eV": -10.1}, "As 4p": {"electrons_per_atom": 4.0, "centre_eV": -3.16, "lower_mark_eV": -5.3, "upper_mark_eV": -1.8}, "S 3p": {"electrons_per_atom": 4.8, "centre_eV": -4.65, "lower_mark_eV": -6.0, "upper_mark_eV": -2.9}}, "states_at_the_fermi_level_per_eV_per_atom": 0.19, "mean_states_per_eV_per_atom_in_ranges_from_the_fermi_level": {"−1.5 to 0 eV": 0.087, "−0.3 to 0 eV": 0.15, "0 to 0.3 eV": 0.26, "0 to 1.5 eV": 0.4}, "shares_at_the_fermi_level_percent": {"Sc 3d": 85, "S 3p": 4, "C 2p": 3, "As 4p": 3, "the rest": 5}, "states_at_the_fermi_level_per_eV_per_atom_of_its_element": {"Sc 3d": 0.32, "C 2p": 0.035, "As 4s": 0.001, "As 4p": 0.064, "S 3p": 0.032}}, "structure": {"cell": {"a": 15.78, "b": 3.558, "c": 7.314, "beta": 103.96}, "sites": [["Sc", "4i", 0.1722, 0, 0.1239], ["Sc", "4i", 0.1784, 0, 0.5631], ["Sc", "4i", 0.4806, 0, 0.7353], ["C", "4i", 0.3297, 0, 0.6604], ["As", "2a", 0, 0, 0], ["S", "2c", 0, 0, 0.5], ["S", "4i", 0.3367, 0, 0.1677]], "relaxed_in": "r²SCAN", "starting_structure": "a calculated one from the Alexandria database"}, "ground_state": {"method": "r²SCAN", "program": "our DFT code", "energy_above_hull_meV_per_atom": 40, "magnetic_order": "none"}, "notes_on_the_results": {"notes": ["Part of Sc 3d lies far down, among the s bands, which pull its lower mark down to −9.0 eV, and can pull its centre too, which comes out at −3.38 eV, so neither is given as a value.", "Within 1.5 eV of the Fermi level the density of states, per eV and atom and averaged over about 0.1 eV, is highest (0.71) at the upper end of that range. Within 1.5 eV of the Fermi level it is lowest (0.018) at −0.90 eV."]}, "run_times": {"this_property": ["Our DFT code, r²SCAN single point with density of states (12 atoms, 500 k-points, 3,610-point k-mesh for the density of states): 83 s on 16 vCPUs (AMD EPYC)."]}}